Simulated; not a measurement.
{"formula": "La2CuPdO6", "space_group": "P2_1/c", "property": "magnetic ground state among collinear orders", "method": {"name": "r²SCAN+U (U = 3 eV on Cu)", "program": "dft", "known_error": "It can choose the wrong order, or give one to a crystal that really has none, and on three antiferromagnets of divalent Cu in our tests, r²SCAN with a U made the strongest coupling 1.3 to 1.9 times the measured one. Its competing phases and elements may have used one too. Put on one zero, their energies agreed within 0.13 meV per atom in nine of ten, but about one magnetic run in fifty ended in another state."}, "notes": ["The moments are spins alone, and a site's is that within a sphere whose radius is about 0.4 of its atom's shortest bond.", "A label such as O2 counts that element's sites, in the structure's order.", "In our tests on ten oxides and oxychlorides of divalent Cu, the gap in r²SCAN with a U missed measured ones by 0.4 eV on average, and was from 1.0 too narrow to 0.4 too wide.", "Where Cu is beyond divalent, the gap and the moments can be false: r²SCAN with a U gave both to LaCuO₃, whose films are paramagnetic metals (Wang et al., arXiv:2504.07369, 2025)."], "caution": "Some of these results are doubtful; see the notes after them.", "values": {"magnetic_order": "antiferromagnetic", "kind_of_order_is_decided_in_this_method": true, "net_moment_μB_per_formula_unit": 0.0, "site_moments_μB": {"Cu": [0.66, -0.66], "O2": [0.03, -0.03], "O3": [0.03, -0.03]}, "list_of_orders": [{"order": "the ground state's order (spins opposed in all of the Cu–Cu pairs at 5.46 Å, none at 5.50 Å, all at 5.64 Å and none at 5.69 Å)", "energy_meV_per_magnetic_atom": -9.8}, {"order": "spins opposed in all of the Cu–Cu pairs at 5.46 Å, none at 5.50 Å, half at 5.64 Å and half at 5.69 Å", "energy_meV_per_magnetic_atom": -9.2}, {"order": "spins opposed in all of the Cu–Cu pairs at 5.46 Å, none at 5.50 Å, none at 5.64 Å and all at 5.69 Å", "energy_meV_per_magnetic_atom": -9.1}, {"order": "spins opposed in none of the Cu–Cu pairs at 5.46 Å, all at 5.50 Å, half at 5.64 Å and half at 5.69 Å", "energy_meV_per_magnetic_atom": -5.3}, {"order": "parallel spins", "energy_meV_per_magnetic_atom": 0}]}, "structure": {"cell": {"a": 5.462, "b": 5.496, "c": 9.961, "beta": 123.91}, "sites": [["La", "4e", 0.2603, 0.0416, 0.7485], ["Cu", "2a", 0, 0, 0], ["Pd", "2d", 0.5, 0, 0.5], ["O", "4e", 0.1834, 0.0103, 0.2623], ["O", "4e", 0.2536, 0.7106, 0.0466], ["O", "4e", 0.3365, 0.2076, 0.0473]], "relaxed_in": "r²SCAN+U (U = 3 eV on Cu)", "starting_structure": "a calculated one from the Alexandria database"}, "ground_state": {"method": "r²SCAN+U", "program": "dft", "energy_above_hull_meV_per_atom": 0}, "notes_on_the_results": {"notes": ["By their coarse meshes of k-points, the list's energies can be several meV off.", "Spins are opposed in all of the Cu–Cu pairs at 5.46 Å and in none at 5.50 Å. The spins form alternating (100) layers, 4.5 Å apart.", "This is the lowest state found from nine collinear starts. The list's distances and energies, per Cu, are from rougher runs with fewer k-points, on the structure relaxed from parallel spins. With the full k-points, and relaxed only where that promised a gain, this state lies 9.8 meV per Cu below parallel spins. Relaxing this order promised next to no gain, so its structure is the one to which the parallel start relaxed. The list leaves out further states, from −1.7 up.", "The electrons with a U may settle in several states, and this is the lowest that a search found in this cell."]}}